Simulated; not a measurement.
{"formula": "Ni5GaSe2", "space_group": "I4/mmm", "property": "magnetic moments under pressure", "method": {"name": "r²SCAN+rVV10, from cells of slightly less and more volume with the shape and atoms relaxed, at 0 K", "program": "dft", "known_error": "In our tests of r²SCAN on three strongly magnetic metals, the net moment's fall with pressure was within 12% of the measured one in two of them, but three times too small in YFe₂, and in 29 crystals whose d ln m/d ln V was 1 or more, another meta-GGA found no magnetic order in half, and typically differed by a factor of two in the rest."}, "notes": ["Its molecules, chains or layers are only weakly bound to one another, so the modulus, and any slope per GPa, is rough."], "caution": "The crystal's structure or ground state is in some doubt; see the notes after the results.", "values": {"log_moment_slope_with_log_volume": 2.3, "hydrostatic_bulk_modulus_GPa": 52.2}, "structure": {"cell": {"a": 3.558, "c": 18.261}, "sites": [["Ni", "2a", 0, 0, 0], ["Ni", "8g", 0, 0.5, 0.096], ["Ga", "2b", 0, 0, 0.5], ["Se", "4e", 0, 0, 0.1764]], "relaxed_in": "r²SCAN+rVV10", "starting_structure": "a guess, made by putting other elements into another crystal's structure, and relaxing or resizing it with learned potentials"}, "ground_state": {"method": "r²SCAN+rVV10", "program": "dft", "energy_above_hull_meV_per_atom": 0, "magnetic_order": "antiferromagnetic", "kind_of_order_is_decided_in_this_method": false}, "notes_on_the_results": {"notes": ["With 2% less and more volume (steps of 0.02 in ln V), and the shape and atoms relaxed, in the same magnetic order, the pressure changes by +1.19 and −0.90 GPa, which is a bulk modulus of 52.2 GPa. Each 1% of volume changes a by 0.15% and c by 0.70%.", "The integral of the spin density's size, which is 0.15 μB per atom, changes by −4.81% when squeezed and by +4.39% when stretched, so d ln m/d ln V is 2.30.", "The remaining notes are on the crystal's structure and ground state.", "The magnetic order is undecided, since the lowest states are too close to rank with confidence. Only some starts reach its moments, and DFT often gives such a metal moments that the real one lacks, so this one's may not be real."]}, "run_times": {"this_property": ["r²SCAN+rVV10 relaxation in a fixed cell, 5 runs (8 atoms, 800 k-points, spin-polarised): from 16 s (1 step) to 38 s (3 steps) on 16 vCPUs, summing to 2.5 min."]}}